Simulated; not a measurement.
{"material": "P6₃/mmc Ti₃Al(0001) on Fm-3m PaAs(100)", "family": "joints between two conductors", "design": {"substrate": "PaAs", "film": "Ti3Al", "fit": 1}, "method": "One abrupt interface between two stoichiometric slabs in vacuum, at 0 K, with the film strained to the substrate. Indices are on the axes of each space group's standard setting. Each crystal was relaxed beforehand in r²SCAN+rVV10 in VASP. The learned potential PET-MAD ranked its faces and endings, and with D3 chose the arrangement, and but for magnetic metals and some other magnets set the film's thinning and inner displacements and each slab's far face, which DFT holds as they are. r²SCAN+rVV10 in our DFT code (PAW, 480 eV, dipole correction) relaxed up to 6 Å on each side of the interface, and the same atoms of each slab alone, for up to three pairs of endings. The values are those of the pair with the highest work of separation less the cost of its two cuts, which is the potential's less what the bare slabs gain in DFT.", "check_against_measurements": {"summary": "The works were compared with published values for 30 pairs. The 6 pairs of solid elements, whose values rest on estimated surface energies, were 0.27 J/m² off (root mean square), but the 24 of a metal on a carbide, nitride or boride, mostly measured as liquid drops and then raised by 28% (the median by which the solid metals' calculated surface energies exceed their liquids' measured surface tensions), were 1.3 J/m² too high on average, and their differences hardly beat predicting none (1.15 against 1.26 J/m²). The work functions of 41 faces, nearly all of elements, were 0.31 eV off, and 0.11 eV too low on average. Works between other compounds, and the distance, are unchecked. About a fifth of the library was added after this comparison: most of its magnets, ordered alloys and semimetals, every crystal of over 24 atoms, and those with Pr, Nd or a noble gas.", "properties": {"work of separation": {"bar": "missed, with an error in a change of 1.18 J/m², against a bar of 0.45 and 1.44 for predicting no change", "least_change_taken_as_resolved": "1.45 J/m²"}, "contact potential": {"bar": "missed, with an error in a change of 0.41 eV, against a bar of 0.30 and 0.82 for predicting no change", "least_change_taken_as_resolved": "0.45 eV"}}}, "warnings": ["Nothing tests how far the two crystals would react in time, or whether this interface could be grown. Other faces, endings or oxygen contents can give very different values."], "substrate": {"formula": "PaAs", "space_group": "Fm-3m", "lattice_lengths_A": [5.767, 5.767, 5.767], "face": "(100)", "cells_in_the_ending": 1, "outer_planes_before_relaxing": "PaAs, PaAs at 2.9 Å", "on_the_relaxed_bare_face": "each element's outermost atom lies at a depth of 0.0 Å for As and 0.4 Å for Pa", "bare_work_function_eV": 3.3}, "film": {"formula": "Ti3Al", "space_group": "P6_3/mmc", "lattice_lengths_A": [5.74, 5.74, 4.624], "face": "(0001)", "cells_in_the_ending": 1, "outer_planes_before_relaxing": "Ti₃Al, Ti₃Al at 2.3 Å", "on_the_relaxed_bare_face": "each element's outermost atom lies at a depth of 0.0 Å for Al and 0.1 Å for Ti", "note": "The lattice lengths are the unstrained crystal's, and the bare levels the strained film's.", "bare_work_function_eV": 4.4}, "fit": "3 cells of Ti₃Al(0001) on 5 of PaAs(100), with [11-20] along [001], in 83.2 Å² and 100 atoms; the film is strained by +0.5% and −3.3% in the plane and +0.8% along its normal", "values": {"work_of_separation_J_per_m2": 2.89, "shortest_distance_across_A": 2.49, "contact_potential_eV": 1.09}, "standard_errors": {}, "definitions": {"work_of_separation_J_per_m2": "The energy to part the interface into two relaxed slabs, with the film still strained.", "shortest_distance_across_A": "The shortest distance between an atom of the substrate and one of the film.", "contact_potential_eV": "The film's work function less the substrate's, on the bare faces that join."}, "search": ["the learned potential PET-MAD, with D3's dispersion, relaxed 32 placings, and has a work of separation of 3.08 J/m² for this one", "PaAs ends, before relaxing and in one cell of its face, in PaAs, PaAs at 2.9 Å", "Ti₃Al ends, before relaxing and in one cell of its face, in Ti₃Al, Ti₃Al at 2.3 Å"], "other_endings": [], "bonding": "shortest distance across 2.49 Å (Ti–As, the film's atom first); contacts within 1.17 times their covalent radii and 0.7 Å of both atoms' shortest: Ti–As 13.2 per nm² at 2.49–2.92 Å, Al–As 2.4 per nm² at 2.60–2.65 Å, Ti–Pa 12.0 per nm² at 2.68–3.25 Å, Al–Pa 3.6 per nm² at 2.84–3.21 Å", "structure": {"cell_A": [[4.078, 4.078, 0.0], [-12.235, 8.156, 0.0], [0.0, 0.0, 34.56]], "symbols": "Pa As Pa As Pa As Pa As Pa As Pa As Pa As Pa As Pa As Pa As Pa As Pa As Pa As Pa As Pa As Pa As Pa As Pa As Pa As Pa As Ti Ti Ti Al Ti Ti Ti Al Ti Ti Ti Al Ti Ti Ti Al Ti Ti Ti Al Ti Ti Ti Al Ti Ti Ti Al Ti Ti Ti Al Ti Ti Ti Al Ti Ti Ti Al Ti Ti Ti Al Ti Ti Ti Al Ti Ti Ti Al Ti Ti Ti Al Ti Ti Ti Al", "substrate_atoms": 40, "positions_from_the_learned_potential_A": [[-6.11, 10.17, 7.34], [-8.15, 8.13, 6.97], [-8.15, 8.16, 9.97], [-6.11, 10.2, 10.08], [-6.1, 10.2, 12.96], [-8.17, 8.18, 12.79], [-8.15, 8.14, 15.58], [-6.23, 10.31, 15.93], [-2.03, 6.09, 7.34], [-4.07, 4.05, 6.97], [-4.07, 4.08, 9.97], [-2.03, 6.12, 10.08], [-2.04, 6.13, 12.88], [-4.08, 4.09, 12.82], [-4.08, 4.1, 15.66], [-2.05, 6.14, 15.68], [-6.11, 6.09, 7.34], [-4.07, 8.13, 6.97], [-4.07, 8.16, 9.97], [-6.11, 6.12, 10.08], [-6.12, 6.14, 12.98], [-4.08, 8.16, 12.82], [-4.09, 8.18, 15.64], [-6.12, 6.13, 16.08], [-10.19, 10.17, 7.34], [-8.15, 12.2, 6.97], [-12.22, 8.16, 9.97], [-10.19, 10.2, 10.08], [2.03, 2.06, 12.96], [-12.22, 8.16, 12.77], [3.99, 4.11, 15.53], [-10.16, 10.1, 15.94], [-2.03, 2.02, 7.34], [0.0, 4.05, 6.97], [0.01, 4.08, 9.97], [-2.03, 2.04, 10.08], [-2.03, 2.04, 12.98], [-0.01, 4.1, 12.81], [-0.02, 4.08, 15.63], [-2.07, 2.06, 16.07], [-4.69, 6.86, 27.49], [-2.11, 6.2, 27.49], [-6.85, 4.7, 27.49], [-4.11, 4.12, 27.59], [-2.59, 4.59, 25.24], [-5.27, 5.3, 25.25], [-0.49, 6.68, 25.24], [-3.21, 7.31, 25.19], [-4.73, 6.86, 22.89], [-2.06, 6.16, 22.89], [-6.84, 4.76, 22.89], [-4.12, 4.14, 22.89], [-2.58, 4.6, 20.64], [-5.29, 5.31, 20.64], [-0.51, 6.66, 20.64], [-3.21, 7.31, 20.59], [-4.72, 6.79, 18.3], [-2.05, 6.14, 18.18], [-6.78, 4.72, 18.29], [-4.11, 4.12, 18.53], [0.75, 5.51, 27.49], [-0.75, 0.76, 27.49], [-1.41, 3.34, 27.49], [1.33, 2.76, 27.59], [2.85, 3.23, 25.24], [0.16, 3.94, 25.25], [0.87, 1.25, 25.24], [-1.85, 1.87, 25.19], [0.71, 5.5, 22.89], [-0.7, 0.72, 22.89], [-1.4, 3.4, 22.89], [1.32, 2.78, 22.89], [2.85, 3.23, 20.53], [0.18, 3.93, 20.6], [0.87, 1.25, 20.52], [-1.86, 1.88, 20.58], [0.65, 5.52, 18.29], [-0.73, 0.76, 18.26], [-1.43, 3.45, 18.29], [1.29, 2.83, 18.3], [-10.12, 8.22, 27.49], [-7.54, 7.56, 27.49], [-8.21, 10.13, 27.49], [-5.47, 9.56, 27.59], [-8.02, 5.95, 25.24], [-6.63, 10.74, 25.25], [-5.92, 8.04, 25.24], [-8.64, 8.67, 25.19], [-10.17, 8.22, 22.89], [-7.5, 7.52, 22.89], [-8.2, 10.2, 22.89], [-5.48, 9.57, 22.89], [-8.03, 5.96, 20.55], [-6.63, 10.73, 20.47], [-5.95, 8.04, 20.56], [-8.66, 8.68, 20.51], [-10.21, 8.19, 18.05], [-7.44, 7.45, 18.24], [-8.18, 10.2, 18.06], [-5.41, 9.49, 18.3]], "relaxed_positions_A": [[-6.11, 10.17, 7.34], [-8.15, 8.13, 6.97], [-8.15, 8.16, 9.97], [-6.11, 10.2, 10.08], [-6.11, 10.19, 12.97], [-8.15, 8.16, 12.84], [-8.13, 8.14, 15.68], [-6.22, 10.31, 15.94], [-2.03, 6.09, 7.34], [-4.07, 4.05, 6.97], [-4.07, 4.08, 9.97], [-2.03, 6.12, 10.08], [-2.03, 6.12, 12.88], [-4.07, 4.08, 12.86], [-4.06, 4.09, 15.74], [-2.03, 6.13, 15.66], [-6.11, 6.09, 7.34], [-4.07, 8.13, 6.97], [-4.07, 8.16, 9.97], [-6.11, 6.12, 10.08], [-6.12, 6.13, 13.01], [-4.07, 8.16, 12.83], [-4.09, 8.18, 15.68], [-6.09, 6.1, 16.06], [-10.19, 10.17, 7.34], [-8.15, 12.2, 6.97], [-12.22, 8.16, 9.97], [-10.19, 10.2, 10.08], [2.04, 2.04, 12.97], [-12.22, 8.15, 12.77], [4.04, 4.11, 15.57], [-10.12, 10.12, 15.97], [-2.03, 2.02, 7.34], [0.0, 4.05, 6.97], [0.01, 4.08, 9.97], [-2.03, 2.04, 10.08], [-2.02, 2.03, 13.02], [0.0, 4.09, 12.81], [0.02, 4.06, 15.66], [-2.06, 2.06, 16.09], [-4.68, 6.86, 27.52], [-2.11, 6.19, 27.52], [-6.85, 4.69, 27.53], [-4.11, 4.12, 27.62], [-2.59, 4.58, 25.27], [-5.27, 5.29, 25.28], [-0.49, 6.68, 25.27], [-3.21, 7.3, 25.22], [-4.73, 6.85, 22.92], [-2.06, 6.15, 22.92], [-6.84, 4.75, 22.92], [-4.12, 4.13, 22.92], [-2.57, 4.6, 20.67], [-5.3, 5.32, 20.69], [-0.51, 6.66, 20.67], [-3.21, 7.3, 20.63], [-4.69, 6.83, 18.33], [-2.07, 6.16, 18.16], [-6.82, 4.71, 18.33], [-4.13, 4.14, 18.58], [0.75, 5.5, 27.52], [-0.75, 0.75, 27.52], [-1.41, 3.33, 27.53], [1.33, 2.76, 27.62], [2.85, 3.22, 25.27], [0.16, 3.93, 25.28], [0.87, 1.24, 25.27], [-1.85, 1.86, 25.22], [0.71, 5.49, 22.92], [-0.7, 0.71, 22.92], [-1.4, 3.39, 22.92], [1.32, 2.77, 22.92], [2.86, 3.23, 20.55], [0.17, 3.92, 20.65], [0.86, 1.23, 20.55], [-1.86, 1.88, 20.62], [0.61, 5.54, 18.33], [-0.77, 0.79, 18.29], [-1.45, 3.48, 18.34], [1.27, 2.82, 18.33], [-10.12, 8.22, 27.52], [-7.54, 7.55, 27.52], [-8.21, 10.13, 27.53], [-5.47, 9.55, 27.62], [-8.02, 5.94, 25.27], [-6.63, 10.73, 25.28], [-5.92, 8.03, 25.27], [-8.64, 8.66, 25.22], [-10.17, 8.21, 22.92], [-7.5, 7.51, 22.92], [-8.2, 10.19, 22.92], [-5.48, 9.57, 22.92], [-8.03, 5.95, 20.55], [-6.63, 10.72, 20.5], [-5.94, 8.04, 20.55], [-8.66, 8.67, 20.53], [-10.22, 8.2, 18.09], [-7.42, 7.43, 18.17], [-8.19, 10.23, 18.1], [-5.42, 9.51, 18.29]], "largest_force_eV_per_A": 0.055}, "run_times": ["structure search with the learned potential PET-MAD and D3 (100 atoms): 145 s on 16 vCPUs (AMD EPYC).", "r²SCAN+rVV10 relaxation of a slab in our DFT code, 2 runs (40 to 100 atoms): 628 to 5,324 s each on 16 vCPUs (Intel Xeon).", "r²SCAN+rVV10 single point of a slab in our DFT code, 2 runs (40 to 100 atoms): 238 to 2,013 s each on 16 vCPUs (Intel Xeon).", "r²SCAN+rVV10 relaxation of a slab in our DFT code (60 atoms): 115 s on 16 vCPUs (Intel Xeon).", "r²SCAN+rVV10 single point of a slab in our DFT code (60 atoms): 80 s on 16 vCPUs (Intel Xeon)."]}